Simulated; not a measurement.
{"formula": "BaZnSbF", "space_group": "P4/nmm", "property": "phonon-limited electrical resistivity", "method": {"name": "An attempt at harmonic phonons and their coupling to the electrons by linear response in r²SCAN, without spin–orbit coupling, and then at the Boltzmann equation, whose result our own script scales to the converged plasma energy", "program": "dft"}, "notes": ["The DFT code relaxed the crystal again in r²SCAN, where its volume is the same. Linear response gave its harmonic phonons and their coupling to the electrons, on a mesh that stands for a supercell 13 Å wide. The electrons' smearing of 0.4 eV, with which the phonons were calculated, can hide a weak charge-density wave. For the sums over the Fermi surface, the phonons and their coupling were interpolated onto a much denser mesh."], "caution": "Some of these results are doubtful; see the notes after them.", "structure": {"origin_choice": 2, "cell": {"a": 4.445, "c": 9.798}, "sites": [["Ba", "2c", 0.25, 0.25, 0.351], ["Zn", "2a", 0.75, 0.25, 0], ["Sb", "2c", 0.25, 0.25, 0.8349], ["F", "2b", 0.75, 0.25, 0.5]], "relaxed_in": "r²SCAN", "starting_structure": "a measured one from the Crystallography Open Database"}, "values": {"resistivity_300K_microohm_cm": null}, "ground_state": {"method": "r²SCAN", "program": "dft", "energy_above_hull_meV_per_atom": 0, "magnetic_order": "none"}, "notes_on_the_results": {"notes": ["No value is given. It is a semimetal or a poor metal, with a plasma energy of 1.0 eV in r²SCAN, whose few carriers depend too much on the functional and the mesh.", "Along one direction its plasma energy is only 0.064 eV, so it hardly conducts that way, and the Boltzmann equation is unsure there. The run's numbers follow all the same. They may be far off.", "By the Boltzmann equation, phonons give a perfect crystal 254 μΩ cm at 300 K, as the inverse of its mean conductivity. It is 170 in the plane of a and b, and 87421 along c.", "Carriers, in r²SCAN: a plasma energy of 0.97 eV, 0.12 states per eV per atom at the Fermi level, and a root mean square speed of 0.27 × 10⁶ m/s. The plasma energy is a root mean square over directions. It is 1.18 in the plane of a and b, and 0.0636 along c. The density of states is averaged over much less than 0.1 eV, and a mean over that range differs from it.", "Scattering: λ = 1.08, and λ_tr = 3.48 with each collision counted by how much it turns the current. Half of λ_tr comes from phonons under 2.1 meV. Phonons this soft may be real, or too soft. In our test, r²SCAN gave Cd such phonons, and two to three times its measured resistivity. The lifetime, by Drude's formula, is 20.6 fs.", "In μΩ cm, the resistivity is 1207 λ_tr over the square of the plasma energy in eV, times 1.00 for how fully 300 K excites the phonons, and times 0.06 for the rest: the current favours the states that scatter least, and the bands change within kT of the Fermi level. With only the temperature and the phonons' excitation changed, as in Ziman's formula, it rises by 0.336% per K at 300 K, and falls to 62.6 μΩ cm at 77 K, where that formula errs high. Half of the resistivity at 77 K comes from phonons under 2.0 meV.", "The mean free path, weighted by the current, is 34.9 nm. A square wire 8 nm wide along a, the best of three directions at right angles, would have 507 μΩ cm, if its walls scatter every electron diffusely. Wires in other directions may differ: in our two tests on cubic metals, they gave up to 7% more in NiAl, and about twice as much in ReO₃.", "By Drude's formula, the resistivity is scaled from the plasma energy on the Fermi surface's mesh to the converged one. The mean free path isn't scaled, and its change with the mesh isn't given. With an eighth of the points on the mesh for the Fermi surface, the resistivity comes out 4% lower, and changes by up to 11% along single directions, and the wire's differs by 4%. The density of states on the mesh for the Fermi surface is 19% above the converged one, so λ is probably about as much too high. The figure that is given for the states at the Fermi level is the converged one, and not the mesh's. The phonons' own mesh wasn't refined. At q = (0, 0, 0.5), q = (0.5, 0, 0.5) and q = (0.5, 0.5, 0.5) in the reciprocal axes of the cell that is given, where a distortion would double the primitive cell, the phonons are merely interpolated, so an instability there could be missed. Correcting the interpolated phonons on a finer mesh of k-points moves λ by an estimated 55%, so it is rougher than usual.", "The Fermi level lies on a narrow peak, where the density of states is 40% above its mean over about 0.2 eV either way. The smeared phonons don't feel that peak, and scattering would wash it out, so λ may be too high.", "The remaining notes are on the crystal's structure and ground state.", "The ground state's bands, in r²SCAN, touch or overlap only slightly, and that functional can close a real gap."], "on_the_method": {"known_error": "In our tests it gave 0.35 to 1.6 times the measured resistivities of 37 compounds, and typically 0.85 times. Those runs had passed the checks that this one failed."}}, "run_times": {"this_property": ["r²SCAN single point, 2 runs (8 atoms): 6 s (75 k-points) and 16 s (486 k-points) on 4 vCPUs (Intel Xeon).", "r²SCAN relaxation (8 atoms, 196 k-points, 2 steps): 10 s on 4 vCPUs (Intel Xeon).", "r²SCAN DFPT electron–phonon coupling with its ground state, Boltzmann resistivity and Eliashberg equations (8 atoms, 216 k-points, 8-point q-mesh, 4,096-point fine k- and q-mesh): 44 min on 60 vCPUs (Intel Xeon).", "Together these used 44 vCPU-hours."]}}